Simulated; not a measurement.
{"formula": "AlCrF6", "space_group": "R-3", "property": "magnetic ground state among collinear orders", "method": {"name": "r²SCAN+U (U = 1 eV on Cr)", "program": "dft", "known_error": "On oxides and halides with a U in our tests, it told rightly whether a magnet has a net moment or is an antiferromagnet in 158 of 184, missed measured ordered moments by 0.3 μB on average, and gave an order to 10 of 11 that really have none. Its competing phases and elements may have used one too. Put on one zero, their energies agreed within 0.13 meV per atom in nine of ten, but about one magnetic run in fifty ended in another state."}, "notes": ["The moments are spins alone, and a site's is that within a sphere whose radius is about 0.4 of its atom's shortest bond.", "In our tests on five chlorides and bromides, the gap in r²SCAN with a U was up to 1.5 eV too narrow. We have tested no fluoride, whose gap may be several eV too narrow."], "caution": "Some of these results are doubtful; see the notes after them.", "values": {"magnetic_order": "ferromagnetic", "kind_of_order_is_decided_in_this_method": false, "net_moment_μB_per_formula_unit": 3.0, "magnetisation_T": 0.39, "site_moments_μB": {"Cr": 2.41}, "list_of_orders": [{"order": "parallel spins", "energy_meV_per_magnetic_atom": 0}, {"order": "spins opposed in 2/3 of the Cr–Cr pairs at 4.91 Å and 1/3 at 5.15 Å", "energy_meV_per_magnetic_atom": 0.5}, {"order": "spins opposed in none of the Cr–Cr pairs at 4.91 Å and all at 5.15 Å", "energy_meV_per_magnetic_atom": 0.5}, {"order": "spins opposed in 2/3 of the Cr–Cr pairs at 4.91 Å and 2/3 at 5.15 Å", "energy_meV_per_magnetic_atom": 0.7}]}, "structure": {"cell": {"a": 4.907, "c": 12.886}, "sites": [["Al", "3a", 0, 0, 0], ["Cr", "3b", 0, 0, 0.5], ["F", "18f", 0.0106, 0.3953, 0.7475]], "relaxed_in": "r²SCAN+U (U = 1 eV on Cr)", "starting_structure": "a calculated one from the Alexandria database"}, "ground_state": {"method": "r²SCAN+U", "program": "dft", "energy_above_hull_meV_per_atom": 6}, "notes_on_the_results": {"notes": ["By their coarse meshes of k-points, the list's energies can be several meV off.", "The lowest orders that were compared lie within 1 meV per magnetic atom of each other, so in this method the crystal would order only below about 10 K, if at all, unless other pairs of spins couple more strongly.", "The magnetic order is undecided, since the lowest states are too close to rank with confidence. One of them has opposed spins and no net moment, and the values are for another.", "This is the lowest state found from five collinear starts. The list's distances and energies, per Cr, are from rougher runs with fewer k-points, on the structure relaxed from parallel spins. With the full k-points, and relaxed only where that promised a gain, the best other state lies 0.5 meV per Cr higher. The gap depends on the order: in r²SCAN+U and on the same k-points, another state, with opposed spins and no net moment, has a gap that is 0.16 eV wider. In the rougher runs, an opposed order at +0.5 meV per Cr has a gap in r²SCAN+U that is 0.25 eV wider than parallel spins'. The list leaves out the state without moments, which lies at +3610."]}}